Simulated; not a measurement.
{"material": "amorphous Dy₀.₈Hf₀.₂O₁.₆ on monolayer WSe₂", "family": "amorphous insulators on monolayer channels", "design": {"channel": "WSe2", "host": "Dy", "guest": "Hf", "share": 0.2, "nitrogen": 0}, "what": "one periodic stack of amorphous Dy₀.₈Hf₀.₂O₁.₆ and monolayer WSe₂, with two interfaces", "formula": "Dy36Hf9W12H8O76Se24", "method": "A stack is periodic, with one perfect trigonal prismatic sheet of 12 formula units between the two faces of a film of the insulator. The film was melted and quenched alone by the learned potential PET-MAD, with every mass set to 25 u, and four hydrogens on each face, which extra anions balance (two H₂O in an oxide). Restraints kept it within 21 Å, the anions apart, and each hydrogen on an anion near its face. That potential, with D3's dispersion, laid the sheet on the film and set the stack's height. Then r²SCAN+rVV10 relaxed its atoms for up to about eight steps at Γ, and r²SCAN at one other k-point lined up the sheet and the film's middle by the potentials at their atoms. The insulator's edges are medians over 3 cells of the glass alone, which PET-MAD quenched and r²SCAN relaxed. They are from PBE0 with 1/ε∞ of exact exchange, in one snapshot of PET-MAD's zero-point and 300 K vibrations. The sheet is cut from the 2H crystal, as r²SCAN+rVV10 relaxes that. Its edges are the free sheet's in HSE06, each moved as spin–orbit coupling moves r²SCAN's. The code is our DFT code, but for the crystal, the spin–orbit shifts and the glass's ε∞, which are VASP's. VASP is version 6.6.1, in our patched build r9 for the channel, and its unpatched build for the permittivity. Stacks and cells of the glass are tested by their structures, with limits of our own, and those that fail are left out of the means. A stack fails if its film flew apart in the melt, if its film is polarised, if it holds a molecule of N₂, or if it partly crystallised. A cell of the glass fails for either of the last two reasons, and also counts as partly crystallised if neighbouring cations' bond-order vectors q₆ overlap by over 0.5 on average. One with a bond between two anions is also run in r²SCAN on 2×2×2 k-points, and fails unless it has a gap of at least 0.5 eV there. Any that fail several tests are counted under only one. The method's own check against measurements was made without these tests. A film counts as polarised if its ions' formal charges, such as −2 for O, add up to a dipole of over 15 e Å, or if its potential varies by over 1 eV with depth. That potential is r²SCAN's at the atoms, less the bulk glass's, averaged over each of six layers 3 Å deep, and without the part that the two surfaces share in the median of this design's films.", "check_against_measurements": {"summary": "This method failed its check, against 20 barriers for holes by photoemission on MoS₂ and WS₂ of one or more layers. A change of insulator was 1.31 eV off (root mean square), where 0.5 was allowed and predicting no change gives 1.28. The values were 1.0 eV off, and the worst, one each of TiO₂ and ZnO, 2.5 eV. Three changes of channel on silica were 0.95 eV off, against 0.57. Six conduction edges by internal photoemission were from 0.4 eV too low to 1.4 eV too high. These figures are from before hydrogen was tethered to the anions in the melt. The channel's gap, which the barrier for electrons subtracts, is unchecked, as are the density, the permittivity and the bonds.", "properties": {}}, "known_limit": "Where our DFT code holds a lanthanide's 4f shell in the core, it uses pslibrary's PAW files with an added f projector. That projector was set by agreement with VASP, so a repeat in VASP isn't wholly independent.", "caveats": ["A stack has a gap if r²SCAN gives it over 0.3 eV at its one k-point. The others are averaged in, and the mean is unsound if they are the majority.", "The learned potential treated Dy as Y. DFT has Dy with its 4f shell in the core, so the edges leave out any 4f levels.", "By our own rule, a cell is partly crystallised if its cations' strongest Bragg peak is over half a perfect crystal's. Glassy ones have 0.15 to 0.4 of it, and some lie between.", "The hybrid's gaps of these glasses can miss those of real films by about 2 eV either way. Silica's is 9.9 eV against a measured 8.9 (Afanas'ev and Stesmans, 2000).", "The quick quench leaves defects in some films, such as molecules of water, or silicon with under four anions."], "caution": "Some of these results are doubtful; see the notes after them.", "this_stack": {"electron_barrier_ev": 3.254, "hole_barrier_ev": 0.804, "r2scan_gap_at_one_k_point_ev": 1.773}, "mean_of_all_stacks": {"electron_barrier_ev": 2.931, "hole_barrier_ev": 1.126, "percent_with_a_gap": 100.0}, "stacks_in_the_mean": "11 of 16", "partly_crystallised": false, "strongest_bragg_peak_of_the_cations": 0.405, "closest_pair_across_without_hydrogen": {"atoms": "Se–O", "angstrom": 2.94}, "hydrogens_on_no_anion": 0, "oxygens_with_two_or_more_hydrogens": 0, "quench_ps": 14.1, "structure_from_learned_potential": {"lattice_angstrom": [[11.424, 0.0, 0.0], [-5.712, 9.894, 0.0], [0.0, 0.0, 24.649]], "sites_fractional": [["W", 0.151, 0.6653, 0.0795], ["Se", 0.8191, 0.3327, 0.0134], ["Se", 0.8187, 0.3337, 0.1476], ["W", 0.3188, 0.0017, 0.0803], ["Se", 0.985, 0.6668, 0.0126], ["Se", 0.987, 0.6661, 0.1483], ["W", 0.1521, 0.1674, 0.082], ["Se", 0.8196, 0.833, 0.0134], ["Se", 0.8191, 0.8316, 0.1484], ["W", 0.3177, 0.4994, 0.0801], ["Se", 0.9857, 0.1661, 0.0139], ["Se", 0.9858, 0.1678, 0.1493], ["W", 0.4872, 0.8325, 0.0799], ["Se", 0.1513, 0.4989, 0.0122], ["Se", 0.1531, 0.501, 0.1479], ["W", 0.4864, 0.334, 0.0802], ["Se", 0.1503, 0.0005, 0.0146], ["Se", 0.1527, 1.0, 0.1489], ["W", 0.6524, 0.6659, 0.0803], ["Se", 0.3187, 0.3329, 0.0137], ["Se", 0.3207, 0.3346, 0.1486], ["W", 0.82, 0.9994, 0.0814], ["Se", 0.486, 0.6657, 0.0125], ["Se", 0.4837, 0.6645, 0.1472], ["W", 0.6533, 0.1658, 0.0809], ["Se", 0.3206, 0.8346, 0.0126], ["Se", 0.3194, 0.834, 0.1449], ["W", 0.8197, 0.5008, 0.0805], ["Se", 0.4881, 0.1666, 0.0137], ["Se", 0.4851, 0.1674, 0.1475], ["W", 0.9853, 0.8323, 0.0812], ["Se", 0.6534, 0.5001, 0.0126], ["Se", 0.6522, 0.4997, 0.1476], ["W", 0.9865, 0.3339, 0.0809], ["Se", 0.6545, 0.9995, 0.0134], ["Se", 0.6518, 0.9982, 0.1479], ["O", 0.9831, 0.8048, 0.657], ["O", 0.5519, 0.6981, 0.6357], ["Hf", 0.6578, 0.163, 0.7694], ["Dy", 0.7441, 0.9703, 0.3482], ["O", 0.5967, 0.8271, 0.459], ["O", 0.632, 0.2761, 0.6219], ["O", 0.6375, 0.7808, 0.2658], ["O", 0.2728, 0.7675, 0.4585], ["Hf", 0.8823, 0.0281, 0.5884], ["O", 0.7833, 0.1066, 0.8021], ["O", 0.3068, 0.5203, 0.4896], ["O", 0.5771, 0.5002, 0.7027], ["Dy", 0.0014, 0.3362, 0.6896], ["O", 0.8247, 0.1144, 0.4116], ["O", 0.2277, 0.9792, 0.8992], ["Hf", 0.3837, 0.0452, 0.6881], ["Dy", 0.3636, 0.3193, 0.3366], ["O", 0.168, 0.536, 0.3245], ["Hf", 0.553, 0.6049, 0.7697], ["O", 0.0968, 0.2382, 0.8702], ["O", 0.4556, 0.2352, 0.8932], ["Dy", 0.1032, 0.8236, 0.4378], ["Dy", 0.0776, 0.6673, 0.3122], ["Dy", 0.0759, 0.0203, 0.6872], ["O", 0.0387, 0.6138, 0.3952], ["O", 0.893, 0.2002, 0.6183], ["Dy", 0.9688, 0.7592, 0.5666], ["Dy", 0.3835, 0.0137, 0.3073], ["O", 0.0346, 0.4364, 0.4819], ["O", 0.9105, 0.3781, 0.2801], ["Dy", 0.7318, 0.4139, 0.687], ["O", 0.2188, 0.4817, 0.6395], ["Hf", 0.7238, 0.6669, 0.297], ["O", 0.2997, 0.1547, 0.6585], ["Dy", 0.5442, 0.2416, 0.4369], ["O", 0.5133, 0.0315, 0.4632], ["O", 0.9297, 0.7831, 0.8662], ["Dy", 0.8822, 0.4847, 0.455], ["Dy", 0.4269, 0.8262, 0.7715], ["O", 0.2107, 0.9448, 0.7293], ["Dy", 0.3792, 0.6179, 0.297], ["O", 0.7535, 0.7237, 0.7506], ["O", 0.0544, 0.9817, 0.409], ["O", 0.7993, 0.8203, 0.5742], ["O", 0.587, 0.1316, 0.2616], ["Dy", 0.6263, 0.4028, 0.56], ["O", 0.5795, 0.5661, 0.5049], ["O", 0.0076, 0.7016, 0.7775], ["Dy", 0.1295, 0.9055, 0.8167], ["O", 0.0395, 0.3372, 0.7805], ["O", 0.5266, 0.944, 0.352], ["O", 0.9299, 0.7527, 0.2923], ["O", 0.3745, 0.7117, 0.5713], ["O", 0.775, 0.5648, 0.6126], ["O", 0.7315, 0.3886, 0.3927], ["Dy", 0.4857, 0.3047, 0.807], ["O", 0.1687, 0.9222, 0.5221], ["Dy", 0.0727, 0.3139, 0.3032], ["O", 0.5141, 0.2158, 0.7288], ["Dy", 0.6687, 0.1111, 0.634], ["Dy", 0.4464, 0.0439, 0.8945], ["Hf", 0.1569, 0.2466, 0.7874], ["Dy", 0.8005, 0.934, 0.7667], ["O", 0.4836, 0.0371, 0.8113], ["O", 0.7444, 0.7751, 0.3659], ["O", 0.3607, 0.3921, 0.7728], ["Hf", 0.4572, 0.8553, 0.4231], ["O", 0.9216, 0.678, 0.4847], ["Dy", 0.1883, 0.5306, 0.4165], ["O", 0.191, 0.8686, 0.3495], ["O", 0.4874, 0.2081, 0.3494], ["Dy", 0.3567, 0.3716, 0.6723], ["O", 0.7768, 0.2419, 0.7042], ["O", 0.9312, 0.4789, 0.8768], ["O", 0.0202, 0.0297, 0.7767], ["Dy", 0.8318, 0.5791, 0.8246], ["Dy", 0.6962, 0.3275, 0.3103], ["O", 0.402, 0.6307, 0.7308], ["Dy", 0.2425, 0.1704, 0.9039], ["O", 0.7205, 0.357, 0.7934], ["O", 0.2602, 0.1529, 0.8181], ["Dy", 0.5876, 0.7494, 0.547], ["O", 0.2544, 0.1139, 0.2948], ["Hf", 0.3695, 0.6704, 0.6542], ["O", 0.9402, 0.0803, 0.3074], ["O", 0.0627, 0.0475, 0.5988], ["O", 0.7, 0.4926, 0.2733], ["Dy", 0.3138, 0.8583, 0.5462], ["O", 0.6099, 0.5219, 0.828], ["O", 0.5882, 0.7929, 0.799], ["Dy", 0.5687, 0.6276, 0.4164], ["Dy", 0.2686, 0.1269, 0.566], ["O", 0.907, 0.0923, 0.5129], ["O", 0.7171, 0.309, 0.501], ["Dy", 0.7483, 0.7181, 0.6596], ["O", 0.4479, 0.2485, 0.5107], ["O", 0.3994, 0.0139, 0.6085], ["O", 0.198, 0.2238, 0.5034], ["O", 0.2745, 0.7984, 0.8348], ["O", 0.69, 0.1396, 0.8975], ["O", 0.4037, 0.3772, 0.5846], ["O", 0.5483, 0.0032, 0.7103], ["O", 0.8418, 0.9565, 0.6779], ["O", 0.4041, 0.6658, 0.3852], ["O", 0.9564, 0.5, 0.6844], ["O", 0.3084, 0.7902, 0.6898], ["O", 0.3014, 0.7788, 0.2696], ["Dy", 0.1639, 0.5211, 0.5533], ["O", 0.2786, 0.4031, 0.2756], ["Dy", 0.0558, 0.9681, 0.322], ["O", 0.1595, 0.3171, 0.3824], ["Dy", 0.0367, 0.1476, 0.4426], ["O", 0.5272, 0.5486, 0.3288], ["Dy", 0.0835, 0.7122, 0.6962], ["Dy", 0.7328, 0.1121, 0.4903], ["O", 0.6685, 0.9794, 0.5672], ["O", 0.141, 0.2433, 0.7039], ["O", 0.4435, 0.388, 0.4217], ["O", 0.1217, 0.6839, 0.5786], ["Dy", 0.9254, 0.2793, 0.8546], ["Hf", 0.3764, 0.3914, 0.4997], ["H", 0.62, 0.0993, 0.2328], ["H", 0.8975, 0.3744, 0.2411], ["H", 0.3016, 0.7841, 0.2304], ["H", 0.6543, 0.8213, 0.2303], ["H", 0.6892, 0.0663, 0.8774], ["H", 0.9145, 0.8082, 0.9015], ["H", 0.9765, 0.5286, 0.9089], ["H", 0.2063, 0.7102, 0.8469]]}, "structure_after_r2scan": {"lattice_angstrom": [[11.424, 0.0, 0.0], [-5.712, 9.894, 0.0], [0.0, 0.0, 24.649]], "sites_fractional": [["W", 0.067, 0.5946, 0.0809], ["Se", 0.7358, 0.2645, 0.0142], ["Se", 0.738, 0.2654, 0.1491], ["W", 0.2347, 0.9308, 0.0815], ["Se", 0.9012, 0.5961, 0.0134], ["Se", 0.9032, 0.5962, 0.1501], ["W", 0.0673, 0.0946, 0.0825], ["Se", 0.7355, 0.7618, 0.0149], ["Se", 0.7388, 0.7616, 0.1496], ["W", 0.2366, 0.4316, 0.083], ["Se", 0.9013, 0.0953, 0.0139], ["Se", 0.9023, 0.0969, 0.1503], ["W", 0.4032, 0.7627, 0.0827], ["Se", 0.0702, 0.4292, 0.0137], ["Se", 0.0689, 0.43, 0.1498], ["W", 0.4044, 0.2638, 0.0827], ["Se", 0.0686, 0.9297, 0.0137], ["Se", 0.0697, 0.9301, 0.1505], ["W", 0.5684, 0.5946, 0.0831], ["Se", 0.2358, 0.2641, 0.0166], ["Se", 0.2357, 0.2627, 0.1504], ["W", 0.7362, 0.9295, 0.0824], ["Se", 0.4036, 0.5969, 0.0149], ["Se", 0.4027, 0.5969, 0.1513], ["W", 0.5705, 0.0967, 0.0825], ["Se", 0.2368, 0.7638, 0.014], ["Se", 0.2324, 0.7622, 0.1476], ["W", 0.7355, 0.4311, 0.0822], ["Se", 0.4037, 0.0963, 0.0151], ["Se", 0.4021, 0.0955, 0.1501], ["W", 0.9047, 0.7632, 0.082], ["Se", 0.5689, 0.4301, 0.0141], ["Se", 0.5689, 0.4284, 0.1512], ["W", 0.9031, 0.2632, 0.0814], ["Se", 0.5691, 0.9285, 0.015], ["Se", 0.5698, 0.93, 0.1503], ["O", 0.0041, 0.8208, 0.6577], ["O", 0.575, 0.7144, 0.6338], ["Hf", 0.6864, 0.184, 0.7683], ["Dy", 0.7665, 0.9886, 0.3539], ["O", 0.6216, 0.8488, 0.4557], ["O", 0.6653, 0.2989, 0.6186], ["O", 0.6425, 0.7886, 0.2656], ["O", 0.2971, 0.7862, 0.4583], ["Hf", 0.9038, 0.0435, 0.5875], ["O", 0.8132, 0.1354, 0.8065], ["O", 0.3336, 0.5457, 0.4885], ["O", 0.6071, 0.5231, 0.702], ["Dy", 0.029, 0.3562, 0.6836], ["O", 0.8513, 0.1403, 0.4135], ["O", 0.2243, 0.9938, 0.8995], ["Hf", 0.41, 0.0664, 0.6882], ["Dy", 0.3793, 0.3378, 0.3381], ["O", 0.1837, 0.5539, 0.3232], ["Hf", 0.5805, 0.6253, 0.7688], ["O", 0.1297, 0.2679, 0.8649], ["O", 0.4737, 0.2453, 0.8922], ["Dy", 0.1292, 0.8453, 0.4388], ["Dy", 0.1008, 0.692, 0.3128], ["Dy", 0.1001, 0.0366, 0.685], ["O", 0.0634, 0.6376, 0.3953], ["O", 0.9156, 0.2179, 0.615], ["Dy", 0.004, 0.7974, 0.5669], ["Dy", 0.4011, 0.0363, 0.3081], ["O", 0.0577, 0.4613, 0.4816], ["O", 0.9138, 0.3703, 0.2809], ["Dy", 0.7595, 0.4344, 0.6843], ["O", 0.2434, 0.5031, 0.6362], ["Hf", 0.7404, 0.6845, 0.2957], ["O", 0.3246, 0.1723, 0.6563], ["Dy", 0.5675, 0.2611, 0.4364], ["O", 0.5355, 0.0496, 0.4658], ["O", 0.9543, 0.7949, 0.8673], ["Dy", 0.9051, 0.5092, 0.454], ["Dy", 0.4504, 0.8459, 0.7701], ["O", 0.2336, 0.9638, 0.7273], ["Dy", 0.3971, 0.635, 0.2963], ["O", 0.7803, 0.7488, 0.7508], ["O", 0.0782, 0.0036, 0.4103], ["O", 0.8201, 0.8367, 0.5742], ["O", 0.591, 0.1543, 0.2569], ["Dy", 0.6541, 0.4264, 0.5582], ["O", 0.6041, 0.5875, 0.5034], ["O", 0.0313, 0.719, 0.775], ["Dy", 0.1416, 0.9248, 0.8134], ["O", 0.0772, 0.3662, 0.7736], ["O", 0.5554, 0.9755, 0.3529], ["O", 0.9481, 0.7707, 0.2917], ["O", 0.4014, 0.7362, 0.5704], ["O", 0.7981, 0.5831, 0.6131], ["O", 0.7526, 0.4143, 0.3909], ["Dy", 0.5138, 0.3205, 0.8062], ["O", 0.2033, 0.9496, 0.5204], ["Dy", 0.0901, 0.3308, 0.3054], ["O", 0.5456, 0.24, 0.7256], ["Dy", 0.6908, 0.128, 0.6336], ["Dy", 0.4437, 0.041, 0.8893], ["Hf", 0.188, 0.2672, 0.7826], ["Dy", 0.8229, 0.9582, 0.7643], ["O", 0.5066, 0.0643, 0.8078], ["O", 0.7655, 0.7918, 0.3655], ["O", 0.3891, 0.4089, 0.7702], ["Hf", 0.481, 0.8774, 0.4223], ["O", 0.9516, 0.7022, 0.4864], ["Dy", 0.2107, 0.5538, 0.4162], ["O", 0.2107, 0.8888, 0.3501], ["O", 0.5057, 0.2306, 0.3493], ["Dy", 0.387, 0.3929, 0.6708], ["O", 0.8054, 0.2604, 0.7033], ["O", 0.9604, 0.503, 0.8749], ["O", 0.0431, 0.0469, 0.7746], ["Dy", 0.856, 0.5979, 0.8233], ["Dy", 0.711, 0.3484, 0.3088], ["O", 0.4275, 0.6478, 0.7294], ["Dy", 0.2664, 0.1926, 0.9001], ["O", 0.7483, 0.3741, 0.7953], ["O", 0.2859, 0.1693, 0.8146], ["Dy", 0.6117, 0.7694, 0.5456], ["O", 0.2696, 0.131, 0.2962], ["Hf", 0.3953, 0.69, 0.6531], ["O", 0.9578, 0.0962, 0.31], ["O", 0.0811, 0.048, 0.595], ["O", 0.7192, 0.5136, 0.2683], ["Dy", 0.3508, 0.8894, 0.5448], ["O", 0.6339, 0.5385, 0.8266], ["O", 0.612, 0.8143, 0.7969], ["Dy", 0.5876, 0.6456, 0.4153], ["Dy", 0.2936, 0.1507, 0.5646], ["O", 0.9297, 0.1085, 0.5123], ["O", 0.7405, 0.3308, 0.4986], ["Dy", 0.7717, 0.7349, 0.6589], ["O", 0.4714, 0.2697, 0.5094], ["O", 0.4382, 0.036, 0.6104], ["O", 0.2212, 0.2491, 0.5054], ["O", 0.3048, 0.8316, 0.8374], ["O", 0.6498, 0.0934, 0.9156], ["O", 0.4337, 0.3991, 0.5839], ["O", 0.5771, 0.0208, 0.7112], ["O", 0.8674, 0.9793, 0.6764], ["O", 0.4259, 0.6885, 0.383], ["O", 0.9829, 0.5186, 0.6808], ["O", 0.3351, 0.8092, 0.6904], ["O", 0.3287, 0.8037, 0.2707], ["Dy", 0.1916, 0.554, 0.5519], ["O", 0.2943, 0.4193, 0.2754], ["Dy", 0.0713, 0.9843, 0.3235], ["O", 0.1843, 0.3408, 0.383], ["Dy", 0.0629, 0.1709, 0.4435], ["O", 0.5457, 0.564, 0.3282], ["Dy", 0.1095, 0.7302, 0.6937], ["Dy", 0.7594, 0.1376, 0.492], ["O", 0.6924, 0.997, 0.5661], ["O", 0.1689, 0.2614, 0.7], ["O", 0.464, 0.4078, 0.4218], ["O", 0.1554, 0.7191, 0.58], ["Dy", 0.9714, 0.3181, 0.8466], ["Hf", 0.4019, 0.4156, 0.4999], ["H", 0.6339, 0.1071, 0.2423], ["H", 0.903, 0.3639, 0.2419], ["H", 0.3297, 0.8096, 0.2316], ["H", 0.6675, 0.8445, 0.2337], ["H", 0.6865, 0.0438, 0.8977], ["H", 0.9744, 0.8292, 0.9038], ["H", 0.0162, 0.5613, 0.9037], ["H", 0.2352, 0.7445, 0.8503]]}, "definitions": "The barrier for holes is the channel's valence edge less the insulator's, and that for electrons is the insulator's conduction edge less the channel's. By our own rule, the glass's valence edge passes over one filled level for every 20 anions, which in oxides usually puts it 0.2 to 0.7 eV under the highest, and with nitrogen can put it further. Its conduction edge passes over up to as many empty levels that are spread over fewer than ten atoms.", "notes_on_the_results": {"caveats": ["The barriers rest on the dipoles of the film's faces, which the potential and the assumed amount of hydrogen set, and the standard errors leave that out. The potential feels no long-range field, and nothing keeps a film unpolarised. So a stack's barriers are for the film's middle, between faces whose own can differ by up to 1 eV in the stacks that count. An insulator that is grown on a sheet may meet it quite differently, and its screening of the sheet's gap isn't included."]}, "run_times": ["r²SCAN and HSE06 on the channel in our DFT code, 2 runs (3 to 12 atoms): 24 to 45 s each on 16 vCPUs (AMD EPYC, Intel Xeon).", "melt, quench and vibrations of the glass with PET-MAD, 6 runs (104 atoms): 1,430 to 1,929 s each on 4 vCPUs (AMD EPYC).", "r²SCAN relaxation of the glass in our DFT code, 6 runs (104 atoms): 166 to 786 s each on 16 vCPUs (AMD EPYC, Intel Xeon).", "levels of the glass in our DFT code, once with HSE06 and twice with dielectric-dependent PBE0, 6 runs (104 atoms): 301 to 602 s each on 16 vCPUs (AMD EPYC, Intel Xeon).", "melt and quench of the film with PET-MAD, 16 runs (129 atoms): 1,291 to 2,322 s each on 4 vCPUs (AMD EPYC, Intel Xeon).", "relaxation of the sheet on the film with PET-MAD and D3, 16 runs (165 atoms): 507 to 794 s each on 4 vCPUs (AMD EPYC).", "r²SCAN+rVV10 relaxation of the stack in our DFT code, 16 runs (165 atoms): 110 to 261 s each on 16 vCPUs (AMD EPYC, Intel Xeon)."]}